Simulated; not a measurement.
{"property": "adsorption energy", "adsorbate": "SiMe3(NMe2)", "adsorbate_name": "(dimethylamino)trimethylsilane", "adsorbate_formula": "C5H15NSi", "surface": "TiN(111), with a full layer of F in the places of the next N", "series": ["Adsorption of SiMe3(NMe2) on TiN(111), changing how the surface is ended"], "definition": "The energy of the slab with one adsorbate, less those of the relaxed clean slab and the free adsorbate, so that a negative one means binding. It has no zero-point, thermal or spin–orbit term.", "method": "Plane-wave PAW DFT, with a dipole correction and Gaussian smearing of 0.2 eV, extrapolated to none. r²SCAN+rVV10 relaxed the slabs at a cutoff of 570 eV with a shifted 2×2 mesh, and their energies are single points with a shifted 3×3 mesh. rev-vdW-DF2 and vdW-DF2 each relaxed the lowest structure and its references again, with no search of its own (so a looser form may be lower in it) and with the slab scaled to its own lattice, at 510 eV (570 for vdW-DF2). The free adsorbate is in a box, at Γ with 0.01 eV of smearing, relaxed from a conformer that the learned potential OrbMol chose. The DFT code's cutoffs are the middle of a smooth edge, and its single points have its search for lower electronic states. The slab's runs have no spin.", "slab": "The slab was cut from the bulk crystal, with 7 atomic layers, of which 4 are Ti. The lowest 3 are held at the bulk's places. A held layer of O covers its back. Its cell has 48 Ti, 36 N, 12 F and 12 O, and one adsorbate on one side, which is 1.08 per nm².", "search": "The learned potential PET-MAD with D3 and another learned potential proposed poses from 240 starts and 48 further moves. DFT took a few steps in 10 trials, and went on to relax 4. The search was for the whole molecule, and didn't look for its reactions, whose products may lie much lower. Starts were put in contact, so a barrier may lie between the gas and a structure here.", "known_errors": "This sort of face wasn't checked against measurements. On others r²SCAN+rVV10 mostly bound small adsorbates too strongly, with mean errors of 23% for atoms, radicals and CO on bare metals, 31% for other molecules there and 41% on bare conducting compounds. Against the RPA on its own structures, on Cu, Ru, Mo and TiN, r²SCAN+rVV10 bound molecules more strongly by 0.42 eV on average (44%, in 38 cases), and atoms and radicals by 0.45 eV (12%, in 17). rev-vdW-DF2 did so by 21% and 13%. In 70 random cases, two searches that were at least as thorough as this one differed by over 0.05 eV in five (by up to 1.2 eV, or about 50%), and in a sixth only one of them found a minimum with the molecule whole. So a lower structure is missed in a few per cent or more. In 25 cases, 1.3 to 2 times the area moved the energy by 0.02 eV on average (1%), and 0.19 at most. On ten metallic faces two more held layers moved CO's and O's energies by 0.06 eV on average (2%), and by 0.13 at most.", "notes": ["The full, ordered layer is an idealised ending."], "adsorption_energy_eV": {"r²SCAN+rVV10": -0.52, "rev-vdW-DF2": -0.43, "vdW-DF2": -0.5}, "agreement": "The 3 functionals agree on the sign. They span 0.09 eV, or 17% of r²SCAN+rVV10's value.", "log10_of_the_desorption_rate_per_s": {"about": "Only an estimate, which takes the binding energy for the barrier. Its prefactor of 1e16 per second is assumed, and could be off by two or three powers of ten. Each 0.1 eV of error in the energy is about another, and r²SCAN+rVV10 mostly binds too strongly, so the true rate is probably higher, and may lie outside the range. A reaction may come first.", "150 °C": {"r²SCAN+rVV10": 10, "range_over_the_functionals": [10, 11]}, "300 °C": {"r²SCAN+rVV10": 11, "range_over_the_functionals": [11, 12]}}, "in_r²SCAN+rVV10": {"geometry": {"about": "A bond here is a distance within 0.4 Å of the sum of two covalent radii, or 0.3 Å with H.", "binding": "No atom of it is within bonding distance of the surface, and it has no ordinary hydrogen bond.", "pair_that_comes_nearest_to_a_bond_ang": {"adsorbate H to surface Ti": 3.19}, "height_of_its_lowest_N_over_the_outermost_F_ang": 2.72, "its_most_changed_bonds_free_and_adsorbed_ang": {"Si–N": [[1.735, 1.746]]}, "largest_move_in_the_slab_but_for_H_ang": {"F": 0.02}, "shortest_distance_to_its_periodic_images_ang": 5.36}, "parts_of_the_energy_eV": {"straining_the_slab": 0.01, "straining_the_adsorbate": 0.02, "between_its_periodic_images_without_the_slab": -0.01, "joining_the_two_in_those_shapes": -0.54}, "rVV10's_term_within_the_whole_eV": -0.44, "bader_charges_e": {"net_on_the_adsorbate's_atoms": 0.04}, "dipole_of_the_free_adsorbate_debye": 0.21, "work_function_clean_and_covered_eV": [4.33, 4.16], "d_band_centre_of_the_clean_site_from_the_fermi_level_eV": {"Ti": 0.68}, "structure": {"about": "In Å, from the slab's nearest atom, with z along the outward normal.", "cell_ang": [[10.347, 0.0, 0.0], [-5.174, 8.961, 0.0], [0.0, 0.0, 30.0]], "adsorbate": ["Si 1.63 2.75 3.62", "C 3.42 2.83 3.09", "H 3.52 3.04 2.02", "H 3.92 3.64 3.63", "H 3.97 1.91 3.31", "C 0.75 4.34 3.19", "H 1.35 5.20 3.51", "H -0.22 4.42 3.68", "H 0.60 4.44 2.11", "C 1.58 2.52 5.48", "H 0.55 2.44 5.84", "H 2.04 3.36 6.00", "H 2.11 1.61 5.79", "C 1.45 0.11 2.94", "N 0.84 1.43 2.80", "C -0.60 1.35 2.92", "H 2.52 0.16 2.75", "H 1.01 -0.58 2.21", "H 1.29 -0.33 3.94", "H -1.06 2.32 2.72", "H -0.94 1.02 3.92", "H -1.01 0.64 2.20"], "nearest_atoms_of_the_slab": ["F 0.00 0.00 0.00", "F -0.03 3.02 0.09", "F 2.60 4.51 0.14", "F 5.18 3.00 0.01", "F 2.63 1.48 0.09", "F 0.00 5.99 0.01", "F -2.58 1.52 0.14", "F 2.61 -1.47 0.14", "Ti 3.39 3.02 -1.16", "Ti 0.92 4.44 -1.16", "F -0.01 -2.97 0.10", "F -2.56 -1.50 0.10", "Ti -1.79 0.03 -1.16", "Ti 0.92 -1.53 -1.16", "F -2.56 4.48 0.10", "F 5.16 0.02 0.10"]}}, "as_the_other_functionals_relaxed_it": {"rev-vdW-DF2": {"lattice_longer_by_percent": 0.1, "distance_from_its_H_to_Ti_ang": 3.33}, "vdW-DF2": {"lattice_longer_by_percent": 2.5, "distance_from_its_H_to_Ti_ang": 3.33}}, "orbital_levels_from_the_vacuum_eV": {"about": "An empty level within 1.2 eV of the vacuum is left out.", "r²SCAN+rVV10": {"free_adsorbate": {"highest_filled": -4.97}}}, "runs_below": "They are those on the slab with its adsorbate, and any that ran out of memory. The references' had like inputs, and are left out with their warnings. The first steps were stopped after six on purpose, which the DFT code can call a failure.", "run_times": ["relaxations with a learned potential, and not DFT (130 atoms): 23 s on one shared H100.", "search for poses with the learned potential PET-MAD-S 1.6.0 and D3 (130 atoms): 1,510 s on 16 vCPUs (AMD EPYC).", "r²SCAN+rVV10 first steps from several poses in the DFT code, 3 runs (130 atoms): 429 to 831 s each on 8 vCPUs (AMD EPYC).", "r²SCAN+rVV10 relaxation, 4 runs (130 atoms): 179 to 291 s each on 8 vCPUs (AMD EPYC, Intel Xeon).", "run in the DFT code that needed more memory, 2 runs: 920 to 1,029 s each on 8 vCPUs (AMD EPYC, Intel Xeon).", "r²SCAN+rVV10 single point (130 atoms): 361 s on 16 vCPUs (AMD EPYC).", "r²SCAN+rVV10 single point, 2 runs (130 atoms): 696 to 851 s each on 8 vCPUs (Intel Xeon).", "rev-vdW-DF2 relaxation (130 atoms): 968 s on 8 vCPUs (Intel Xeon).", "rev-vdW-DF2 single point (130 atoms): 153 s on 8 vCPUs (Intel Xeon).", "vdW-DF2 relaxation (130 atoms): 1,299 s on 8 vCPUs (Intel Xeon).", "vdW-DF2 single point (130 atoms): 226 s on 8 vCPUs (Intel Xeon)."]}